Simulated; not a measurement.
{"material": "amorphous Si₅₆Ti₂₁Ca₁₃B₁₀ oxide", "family": "silicate glasses and oxynitrides", "design": {"base": "Si", "second": "B", "second_percent": 10, "third": "Ti", "third_percent": 21, "fourth": "Ca", "fourth_percent": 13, "nitrogen": 0}, "nominal_atomic_percent": {"B": 3.55, "Ca": 4.61, "O": 64.54, "Si": 19.86, "Ti": 7.45}, "method": "One cell of this glass, which learned potentials quenched from the melt and DFT then relaxed. One cell's values scatter about the glass's. Springs kept the hot anions from pairing. So fast a quench leaves more disorder than a real glass has, and the composition may really crystallise or unmix. VASP then calculated the cells in r²SCAN+rVV10 at one k-point, without spin. A learned potential proposes how the ions follow a strain or a field, and directions in which it slides are pinned. That can leave one cell's modulus a fifth too high. The moduli are Voigt's averages, an upper bound. Neighbours are counted within 1.32 times the cation's usual distance to its three nearest anions, and their means are over the cations. The mean bond length averages each kind of bond's median. The formation energy is from the elements' crystals and molecules, with no correction. The electrons' responses are plain r²SCAN's. The spectrum is of independent electrons on a finer mesh, with the empty bands raised by HSE06's shift. Tauc's line is fitted where α is 30,000 to 200,000 per cm, and no gap is given where it ends well below the cells' lowest transitions. The index is at 633 nm, from ε∞ in a finite field, with that spectrum's dispersion.", "check_against_measurements": {"summary": "Against measurements on dense films and bulk glasses of oxides and oxynitrides, this method's mean error, and its root-mean-square error in a change, were: density 1% low and 5% (45 cases); Young's modulus 18% low and 21% (29 cases); index 1% high and 3% (34 cases); dielectric constant κ 3% low and 37% (76 cases); Tauc gap 13% low and 23% (31 cases, and 1 with no value). Over amorphous materials of all sorts, they were 1% high and 2% for 50 bond lengths, and 1% high and 13% for 53 coordination numbers. No formation energy or thermal conductivity was compared.", "properties": {"density": {"bar": "met", "least_change_taken_as_resolved": "12%"}, "Young's modulus": {"bar": "missed, with an error in a change of 21% (23% among films), against a bar of 11% and 64% for predicting no change", "least_change_taken_as_resolved": "26%"}, "refractive index": {"bar": "missed, with an error in a change of 4.1% among films, against a bar of 3.5% and 19% for predicting no change", "least_change_taken_as_resolved": "7%"}, "dielectric constant κ": {"bar": "missed, with an error in a change of 37% (45% among films), against a bar of 15% and 90% for predicting no change", "least_change_taken_as_resolved": "57%"}, "Tauc gap": {"bar": "missed, with an error in a change of 23%, against a bar of 9% and 39% for predicting no change", "least_change_taken_as_resolved": "26%"}, "mean bond length": {"bar": "missed, with an error in a change of 2.7% among films, against a bar of 2% and 22% for predicting no change", "least_change_taken_as_resolved": "4%"}, "mean coordination number": {"bar": "missed, with an error in a change of 13% (15% among films), against a bar of 10% and 69% for predicting no change", "least_change_taken_as_resolved": "17%"}}}, "atoms_in_the_cell": {"B": 2, "Ca": 5, "O": 64, "Si": 20, "Ti": 8}, "density_g_per_cm3": 2.793, "youngs_modulus_gpa": 65.441, "mean_coordination": 4.429, "mean_bond_length_angstrom": 1.826, "formation_energy_ev_per_atom": -3.052, "static_dielectric_constant": 8.251, "refractive_index": 1.716, "tauc_gap_ev": 4.591, "bulk_modulus_gpa": 44.343, "shear_modulus_gpa": 26.092, "electronic_dielectric_constant": 2.868, "hse06_gap_between_levels_at_gamma_ev": 4.124, "failures": [], "structure_from_the_learned_potential": {"cubic_cell_side_angstrom": 10.914, "positions_angstrom": {"B": [[10.738, 2.451, 9.08], [9.237, 0.236, 3.316]], "Ca": [[5.915, 4.205, 7.488], [8.747, 4.086, 10.189], [9.722, 1.839, 6.456], [3.864, 8.652, 3.979], [5.014, 5.633, 2.849]], "O": [[10.215, 7.848, 3.753], [6.152, 8.061, 6.877], [6.752, 0.589, 5.391], [5.447, 3.122, 0.946], [6.846, 4.055, 2.852], [3.055, 6.422, 7.1], [1.53, 8.279, 2.609], [1.953, 10.834, 3.977], [5.629, 3.658, 5.126], [1.801, 6.435, 0.695], [2.576, 2.385, 10.412], [2.99, 4.197, 5.555], [1.603, 9.462, 8.498], [9.696, 3.03, 8.502], [7.9, 2.234, 1.19], [10.19, 5.767, 0.144], [7.032, 5.665, 6.071], [4.58, 10.743, 10.177], [7.067, 2.394, 7.295], [8.062, 0.016, 7.513], [1.168, 0.074, 10.281], [5.398, 0.334, 7.662], [0.93, 4.14, 1.501], [9.307, 5.984, 8.696], [4.171, 8.972, 8.321], [3.429, 3.82, 3.066], [8.88, 0.105, 10.123], [8.753, 3.313, 5.058], [9.014, 8.714, 8.733], [10.481, 10.866, 8.082], [6.545, 4.141, 9.657], [5.409, 10.018, 3.586], [0.879, 2.641, 3.951], [1.13, 5.825, 3.665], [6.773, 10.673, 0.746], [9.985, 0.559, 4.376], [1.611, 7.841, 5.204], [8.433, 5.797, 3.675], [1.414, 1.336, 1.627], [5.906, 1.643, 3.084], [5.885, 5.752, 0.689], [3.235, 3.931, 8.104], [3.8, 7.313, 2.123], [0.67, 7.364, 7.67], [1.235, 0.447, 6.392], [1.359, 4.642, 9.845], [7.902, 7.264, 10.854], [3.629, 1.355, 5.342], [10.807, 2.322, 10.495], [6.522, 9.36, 9.264], [9.939, 0.237, 2.095], [2.501, 8.85, 0.186], [2.91, 0.573, 8.257], [5.752, 6.908, 9.232], [9.803, 6.353, 5.789], [5.318, 7.006, 4.572], [0.888, 1.962, 8.367], [7.835, 7.967, 4.97], [10.905, 8.48, 10.5], [0.917, 4.706, 7.021], [7.906, 0.026, 3.118], [3.945, 4.597, 10.408], [3.149, 9.638, 6.036], [5.55, 8.404, 0.484]], "Si": [[6.761, 0.883, 6.989], [0.778, 5.275, 0.334], [2.469, 7.715, 1.374], [6.557, 2.71, 2.047], [1.29, 1.561, 0.055], [9.051, 7.008, 4.508], [6.542, 7.157, 5.583], [5.478, 4.343, 10.804], [5.825, 9.84, 10.686], [9.07, 10.318, 8.624], [4.219, 10.65, 8.57], [0.862, 7.427, 3.826], [2.554, 0.138, 5.501], [2.746, 3.814, 9.671], [1.241, 0.326, 8.065], [1.29, 9.344, 10.132], [5.668, 8.286, 8.356], [2.513, 4.862, 6.937], [6.403, 0.254, 3.859], [6.3, 7.1, 10.783]], "Ti": [[10.54, 5.962, 7.331], [8.406, 0.486, 0.884], [4.08, 3.005, 4.665], [0.678, 0.97, 3.25], [9.477, 7.377, 9.926], [2.206, 8.084, 6.956], [1.603, 4.138, 3.176], [7.56, 4.404, 4.609]]}}, "structure_relaxed_by_dft": {"cubic_cell_side_angstrom": 10.921, "positions_angstrom": {"B": [[10.734, 2.46, 9.085], [9.251, 0.238, 3.327]], "Ca": [[5.988, 4.185, 7.488], [8.765, 4.107, 10.218], [9.65, 1.868, 6.484], [3.871, 8.656, 3.99], [5.028, 5.654, 2.868]], "O": [[10.206, 7.844, 3.725], [6.159, 8.06, 6.906], [6.733, 0.573, 5.394], [5.436, 3.109, 0.935], [6.838, 4.047, 2.838], [3.021, 6.432, 7.083], [1.532, 8.289, 2.603], [1.981, 10.852, 3.973], [5.628, 3.665, 5.135], [1.82, 6.446, 0.684], [2.566, 2.386, 10.399], [2.972, 4.212, 5.536], [1.6, 9.457, 8.498], [9.691, 3.057, 8.517], [7.906, 2.233, 1.182], [10.21, 5.766, 0.15], [7.044, 5.669, 6.068], [4.597, 10.767, 10.204], [7.126, 2.368, 7.277], [8.056, 10.901, 7.515], [1.16, 0.069, 10.298], [5.396, 0.353, 7.681], [0.97, 4.141, 1.502], [9.301, 5.984, 8.708], [4.183, 8.991, 8.348], [3.46, 3.831, 3.07], [8.887, 0.103, 10.114], [8.757, 3.331, 5.04], [9.017, 8.694, 8.74], [10.485, 10.852, 8.077], [6.562, 4.143, 9.668], [5.414, 10.01, 3.573], [0.924, 2.65, 3.969], [1.147, 5.839, 3.667], [6.797, 10.675, 0.776], [10.004, 0.582, 4.382], [1.573, 7.876, 5.209], [8.389, 5.824, 3.658], [1.424, 1.348, 1.634], [5.926, 1.628, 3.076], [5.875, 5.746, 0.695], [3.215, 3.932, 8.088], [3.808, 7.318, 2.133], [0.64, 7.357, 7.671], [1.251, 0.432, 6.388], [1.361, 4.653, 9.845], [7.911, 7.246, 10.876], [3.643, 1.362, 5.359], [10.807, 2.318, 10.506], [6.536, 9.372, 9.292], [9.948, 0.244, 2.096], [2.517, 8.86, 0.183], [2.9, 0.567, 8.281], [5.751, 6.918, 9.256], [9.801, 6.355, 5.769], [5.314, 7.014, 4.599], [0.86, 1.954, 8.358], [7.835, 7.985, 4.985], [10.92, 8.482, 10.513], [0.893, 4.707, 7.017], [7.921, 0.018, 3.139], [3.95, 4.595, 10.392], [3.165, 9.637, 6.041], [5.567, 8.411, 0.502]], "Si": [[6.765, 0.858, 6.99], [0.796, 5.282, 0.339], [2.481, 7.726, 1.372], [6.551, 2.698, 2.032], [1.288, 1.559, 0.057], [9.041, 7.021, 4.495], [6.545, 7.171, 5.604], [5.478, 4.339, 10.806], [5.836, 9.854, 10.717], [9.077, 10.3, 8.622], [4.22, 10.669, 8.596], [0.853, 7.439, 3.818], [2.575, 0.135, 5.507], [2.742, 3.818, 9.661], [1.231, 0.323, 8.057], [1.298, 9.349, 10.139], [5.676, 8.301, 8.384], [2.49, 4.867, 6.926], [6.414, 0.238, 3.853], [6.307, 7.1, 10.806]], "Ti": [[10.517, 5.96, 7.327], [8.431, 0.49, 0.87], [4.078, 3.015, 4.673], [0.697, 0.987, 3.263], [9.49, 7.369, 9.943], [2.173, 8.093, 6.954], [1.633, 4.147, 3.181], [7.549, 4.411, 4.587]]}}, "run_times": ["melt and quench on the learned potential PET-MAD-S 1.6, 6 runs (99 to 104 atoms): 8,684 to 13,304 s each on 4 vCPUs (AMD EPYC).", "r²SCAN+rVV10 relaxation in VASP, 6 runs (99 to 104 atoms): 479 to 847 s each on 16 vCPUs (AMD EPYC, Intel Xeon).", "r²SCAN response to a field in VASP, 4 runs (99 to 102 atoms): 1,122 to 1,382 s each on 16 vCPUs (AMD EPYC, Intel Xeon).", "r²SCAN+rVV10 force constants in VASP, 4 runs (99 to 102 atoms): 485 to 1,128 s each on 16 vCPUs (AMD EPYC, Intel Xeon).", "r²SCAN+rVV10 elastic constants in VASP, 6 runs (99 to 104 atoms): 846 to 1,558 s each on 16 vCPUs (AMD EPYC, Intel Xeon).", "HSE06 levels in VASP, 4 runs (99 to 102 atoms): 137 to 180 s each on 16 vCPUs (AMD EPYC, Intel Xeon).", "r²SCAN optical spectrum in VASP, 4 runs (99 to 102 atoms): 475 to 1,116 s each on 16 vCPUs (AMD EPYC, Intel Xeon).", "r²SCAN response to a field in VASP (again, by damped steps, as the Born charges had missed their sum rule) (101 atoms): 3,281 s on 16 vCPUs (AMD EPYC)."]}